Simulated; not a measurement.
{"formula": "GaAl3Sb4", "space_group": "P-43m", "property": "surface energy and band edges", "of": {"face": "(2 1 0)", "terminations": ["half a plane of Al, with half a plane of Sb at 0.69 Å and GaAl at 1.37 Å beneath it as cut", "half a plane of Sb, with half a plane of Al at 0.68 Å and 2 Sb at 1.37 Å beneath it as cut"]}, "method": {"name": "r²SCAN+rVV10 on a slab", "program": "dft"}, "notes": ["The cut isn't flat, but goes round some atoms.", "The cut breaks 8.3 Al–Sb (2.66 Å) and 1.2 Ga–Sb (2.65 Å) bonds per nm², for the two new faces together.", "The slab's two sides differ, so its energy and stress are their means, and any pair of numbers is in the order of the terminations.", "The slab is bare and stoichiometric. A learned potential (PET-OMat) chose its cut.", "The values leave out spin–orbit coupling.", "The remaining notes are on the crystal's structure and ground state.", "Without spin–orbit coupling, a narrow gap in r²SCAN+rVV10 of a compound of Sb, Te, Hg or Tl can be too wide as well as too narrow.", "With spin–orbit coupling a gap in r²SCAN+rVV10 is usually too narrow, so it needn't be nearer the real one than the gap without."], "caution": "Some of these results are doubtful; see the notes after them.", "values": {"mean_surface_energy_J_per_m2": null, "ionisation_energy_eV": null, "electron_affinity_eV": null}, "structure": {"cell": {"a": 6.146}, "sites": [["Ga", "1a", 0, 0, 0], ["Al", "3c", 0, 0.5, 0.5], ["Sb", "4e", 0.2494, 0.2494, 0.2494]], "relaxed_in": "r²SCAN+rVV10", "starting_structure": "an ordered model of a disordered alloy, made by putting other elements into a structure from the Materials Project or the Crystallography Open Database and relaxing it with the learned potential PET-OMat", "slab": {"atoms": 48, "thickness_A": 16.5, "surface_cell": {"a": 6.15, "b": 13.74, "gamma": 90.0}}}, "ground_state": {"method": "r²SCAN+rVV10", "program": "dft", "energy_above_hull_meV_per_atom": 2, "magnetic_order": "none"}, "notes_on_the_results": {"notes": ["As cut, the slab has an electric field inside, from a polar cut or from charge that passes between its sides, and it wasn't relaxed. Another termination of this face needn't have one. Such a field tilts a slab's levels, and makes its energy depend on its thickness. So its figures are unreliable, and none is given as a value."], "on_the_method": {"known_error": "None applies, since it gives no value."}}, "run_times": {"this_property": ["The learned potential PET-OMat, first guess at the structure, which DFT may not use (8 atoms): 8 s on 4 vCPUs (AMD EPYC).", "The learned potential PET-OMat, screening and relaxations of candidate slabs, 3 runs (at most 128 atoms): from 64 s (1 face) to 2.5 min (9 faces) on 16 vCPUs (Intel Xeon), summing to 4.9 min.", "r²SCAN+rVV10 single point, 18 runs: from 15 s (24 atoms, 20 k-points, cell with vacuum) to 2.1 min (48 atoms, 36 k-points, cell with vacuum) on 16 vCPUs (AMD EPYC), summing to 15 min.", "r²SCAN+rVV10 single point, 6 runs: from 12 s (8 atoms, 160 k-points) to 47 s (8 atoms, 864 k-points) on 4 vCPUs (AMD EPYC), summing to 2.4 min.", "r²SCAN+rVV10 relaxation in a fixed cell, 8 runs (cell with vacuum): from 19 s (24 atoms, 12 k-points, 4 steps) to 3.0 min (64 atoms, 4 k-points, 18 steps) on 16 vCPUs (AMD EPYC), summing to 11 min.", "r²SCAN+rVV10 single point with band energies, 4 runs (cell with vacuum): from 60 s (40 atoms, 20 k-points, bands at 16 k-points) to 3.7 min (96 atoms, 9 k-points, bands at 12 k-points) on 16 vCPUs (AMD EPYC), summing to 9.1 min.", "r²SCAN+rVV10 single point with band energies, 2 runs (8 atoms, bands at 1 k-point): 6 s (54 k-points) and 7 s (5×5×5 k-mesh) on 4 vCPUs (AMD EPYC).", "HSE06 single point (8 atoms, 54 k-points): 10 s on 16 vCPUs (AMD EPYC).", "HSE06 single point, 3 runs (6 k-points, cell with vacuum): from 5.0 min (24 atoms) to 46 min (48 atoms) on 16 vCPUs (AMD EPYC), summing to 90 min.", "HSE06 single point (64 atoms, 4 k-points, cell with vacuum): 91 min on 32 vCPUs (Intel Xeon).", "Together these used 83 vCPU-hours.", "These runs were for 6 cuts of its faces together."]}}